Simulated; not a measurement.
{"material": "amorphous SiO₂/largely crystalline HfO₂ with an oxide layer of 75% Pb and 25% Cs", "family": "dipole layers between amorphous silica and largely crystalline hafnia", "design": {"dopant": "Cs", "codopant": "Pb", "share": 75}, "added_cations_1e14_per_cm2": {"Cs": 1.81, "Pb": 5.44}, "method": "Learned potentials made this structure. NEP89 quenched the two films, and PET-MAD relaxed them, and then, with every mass set to 25 u, melted the middle of the stack at 5000 K, held it at 3200 K for 4.5 ps, cooled it to 1400 K in 9 ps and then to 100 K, and relaxed it. r²SCAN at 500 eV (PAW, Γ point, dipole correction) then relaxed it for up to 12 steps, towards 0.12 eV/Å. Atoms tagged 0 stayed where the potentials put them, and those tagged 2 moved as one body. The undoped stacks' and crystalline oxides' values were calculated beforehand in the DFT code, with the same PAW files. A threshold shift is the vacuum step of a blank, which is the same stack with a layer of HfO₂, less this stack's.", "check_against_measurements": "This method missed its check: for six elements, differences between mean shifts were 0.32 V off, where 0.25 was allowed and predicting no change gives 0.44. That supports a large change's direction, and not its size. The other quantities are unchecked. No measured shift was compared for Cs. No measured shift was compared for Pb.", "limits": "There is no silicon channel, gate metal or fixed charge, and the layer was put at the interface by hand. The potentials have no explicit long-range electrostatics. PET-MAD's energies favour large dipoles more than r²SCAN's do, so it probably exaggerates differences between layers. The slab's free faces can set its gap. The melt's height is fixed by an assumed volume for each oxide, which the added thickness mostly repeats.", "note": "This is one small glass. Its step scatters from glass to glass by 0.6 to 1.2 V, depending on the layer, so only the mean of many is a prediction. A state's shares are as the DFT code divides it among the atoms, and another division would give other shares.", "zero_of_the_shifts": "The blank only adds HfO₂ to HfO₂, which should shift nothing, yet its vacuum step lies 0.26 ± 0.05 V from that of the stack with no layer, for an unknown cause. So the zero of these shifts is unsure by about that much, and those from the blank were mostly more negative than the measured ones.", "threshold_shift_of_all_cells_V": {"mean": -1.32, "standard_error": 0.08, "cells": 127, "mean_from_the_stack_with_no_layer": -1.052}, "r2SCAN": {"vacuum_step_hafnia_less_silica_eV": -0.726, "slab_gap_eV": 2.949, "highest_filled_state_shares": {"O": 0.94, "Si": 0.05, "Hf": 0.0, "Cs": 0.01, "Pb": 0.0}, "lowest_empty_state_shares": {"O": 0.37, "Si": 0.02, "Hf": 0.05, "Cs": 0.0, "Pb": 0.56}, "threshold_shift_V": -0.24, "largest_force_left_eV_per_angstrom": 0.087, "dopants": {"Cs": {"effective_coordination_number": 6.67, "oxygen_bond_angstrom": 3.182, "share_of_its_oxygens_on_Si": 0.67, "share_of_its_oxygens_on_Hf": 0.4}, "Pb": {"effective_coordination_number": 3.72, "oxygen_bond_angstrom": 2.373, "share_of_its_oxygens_on_Si": 0.48, "share_of_its_oxygens_on_Hf": 0.62}}, "Si_O_Si_bridges": 42, "oxygens_on_one_Si": 12, "O_O_bonds": 0}, "HSE06_on_that_structure": {"vacuum_step_hafnia_less_silica_eV": -0.842, "slab_gap_eV": 3.72}, "structure_from_the_learned_potentials": {"cell_angstrom": [10.5, 10.5, 30.0], "elements": "O Si Si Si O O O Si O O O O O O O Si O O Si Si O O Si O O Si O O Si O Si O Si O Si O O O Si O O O O O Si Si O O O Si O O O O Si O O Si O O O O O Si O Si O Si Si Si O O O O Hf O O O Hf Hf O Hf O Hf Hf O O Hf O O O O Hf O O O O Hf Hf O O O Hf O O Hf O O O O Hf O Hf Hf O O Hf Hf Hf O O O O O O O O O Hf O O Hf Hf Hf Hf O O O O Hf O O O O Cs O O Pb O O O Pb Pb Pb O O Pb Pb Cs", "tags": "000101011001010100111011011100010111100000010000100101010111101011000101121212111112222212121112122222221121222112121211212212111121221211222111111111111111111", "positions_angstrom": [[7.743, 0.365, 5.66], [9.655, 6.299, 8.279], [7.18, 1.645, 6.536], [9.714, 4.703, 13.165], [1.966, 5.513, 5.863], [2.305, 3.474, 9.698], [10.245, 7.582, 7.494], [1.484, 9.038, 10.23], [0.89, 2.013, 11.32], [6.762, 8.245, 5.466], [7.498, 1.3, 8.114], [9.984, 3.194, 9.467], [8.402, 5.485, 7.629], [2.273, 3.642, 16.248], [0.429, 5.288, 8.201], [3.573, 8.971, 12.436], [3.124, 0.401, 6.887], [3.268, 7.054, 7.625], [4.142, 6.461, 13.652], [5.394, 7.023, 11.124], [9.257, 4.879, 14.729], [9.973, 4.476, 5.909], [9.656, 5.513, 16.194], [6.966, 6.916, 10.893], [5.882, 6.712, 7.453], [9.073, 9.923, 10.997], [7.667, 10.164, 10.121], [10.49, 9.764, 10.222], [1.796, 0.036, 7.757], [5.55, 1.588, 6.336], [4.544, 6.226, 8.211], [1.272, 7.476, 10.409], [3.195, 3.532, 8.303], [9.213, 6.656, 9.775], [10.213, 1.888, 12.468], [0.78, 5.93, 16.191], [9.228, 3.254, 12.564], [1.057, 1.199, 8.651], [6.973, 10.341, 8.662], [4.412, 6.795, 5.327], [4.245, 4.676, 7.829], [9.366, 8.758, 5.475], [4.045, 2.17, 8.412], [4.969, 5.984, 12.289], [7.913, 9.271, 6.055], [8.308, 4.665, 6.231], [7.144, 5.593, 5.428], [2.264, 9.379, 8.802], [0.392, 1.777, 13.912], [2.872, 6.86, 6.047], [5.365, 10.351, 8.304], [4.66, 6.418, 9.794], [7.734, 9.245, 7.704], [9.582, 9.593, 17.254], [6.051, 6.814, 5.842], [9.179, 0.672, 12.028], [7.751, 3.126, 6.205], [8.554, 7.0, 11.203], [4.84, 8.503, 11.457], [5.138, 7.316, 14.593], [3.004, 7.512, 13.031], [1.903, 3.441, 7.291], [8.975, 5.874, 12.284], [0.908, 4.65, 6.768], [0.821, 4.811, 13.051], [2.067, 5.12, 16.9], [0.64, 10.018, 6.786], [0.274, 8.526, 6.295], [4.538, 0.976, 7.454], [0.839, 2.47, 9.706], [1.712, 7.989, 5.657], [8.851, 8.49, 11.748], [4.126, 9.83, 13.678], [2.091, 5.734, 22.852], [7.631, 2.246, 20.419], [10.064, 2.239, 22.645], [4.426, 9.337, 19.472], [2.092, 9.235, 22.855], [7.872, 8.618, 16.982], [1.872, 5.752, 20.352], [8.738, 6.813, 16.491], [5.149, 5.532, 20.477], [9.528, 4.353, 17.31], [3.557, 9.234, 24.252], [6.222, 0.491, 23.15], [7.337, 2.242, 22.853], [4.809, 5.74, 22.668], [6.222, 7.488, 23.151], [3.567, 6.972, 20.183], [4.852, 0.488, 24.625], [1.295, 2.354, 18.995], [7.668, 3.991, 24.669], [2.675, 9.023, 20.54], [2.026, 8.527, 18.716], [5.056, 0.463, 16.759], [7.334, 9.24, 22.856], [7.065, 9.658, 18.62], [3.557, 2.233, 24.252], [8.814, 2.239, 24.233], [10.106, 7.489, 24.6], [7.666, 0.492, 24.668], [10.062, 5.738, 22.645], [3.556, 5.734, 24.25], [4.809, 9.239, 22.669], [8.602, 4.196, 20.367], [7.334, 9.263, 20.558], [2.409, 7.483, 24.669], [2.023, 0.43, 20.984], [2.409, 3.984, 24.668], [4.852, 7.485, 24.626], [0.977, 0.484, 23.133], [6.23, 3.956, 21.074], [10.254, 3.817, 19.112], [0.977, 3.984, 23.131], [8.575, 0.328, 20.809], [2.409, 0.483, 24.673], [2.587, 2.418, 20.529], [8.814, 5.738, 24.233], [8.789, 6.143, 20.928], [1.058, 3.903, 21.016], [10.108, 3.986, 24.601], [3.452, 8.835, 16.54], [10.105, 0.488, 24.601], [4.852, 3.987, 24.627], [1.668, 4.938, 18.468], [4.81, 2.241, 22.67], [3.795, 1.729, 19.08], [1.301, 7.576, 21.124], [4.108, 7.726, 18.156], [10.358, 5.854, 19.801], [2.092, 2.232, 22.855], [5.079, 9.312, 15.453], [0.976, 7.485, 23.131], [8.813, 9.238, 24.233], [5.441, 0.597, 18.706], [7.336, 5.739, 22.854], [7.128, 9.523, 15.453], [8.818, 7.987, 20.217], [7.667, 7.488, 24.667], [6.222, 3.99, 23.151], [10.062, 9.238, 22.645], [6.605, 2.17, 18.776], [6.151, 0.554, 20.931], [3.475, 4.333, 20.536], [8.383, 1.798, 15.94], [5.381, 5.968, 18.599], [3.598, 5.16, 14.352], [2.336, 3.158, 13.846], [6.478, 7.232, 21.039], [2.419, 9.611, 11.486], [9.214, 2.106, 19.099], [2.511, 1.546, 17.205], [10.246, 0.082, 19.346], [5.564, 5.605, 16.278], [5.811, 7.912, 17.02], [3.317, 6.148, 16.944], [2.07, 5.656, 11.203], [1.117, 8.506, 16.552], [7.388, 3.612, 10.128]]}, "structure_after_r2SCAN": {"cell_angstrom": [10.5, 10.5, 30.0], "elements": "O Si Si Si O O O Si O O O O O O O Si O O Si Si O O Si O O Si O O Si O Si O Si O Si O O O Si O O O O O Si Si O O O Si O O O O Si O O Si O O O O O Si O Si O Si Si Si O O O O Hf O O O Hf Hf O Hf O Hf Hf O O Hf O O O O Hf O O O O Hf Hf O O O Hf O O Hf O O O O Hf O Hf Hf O O Hf Hf Hf O O O O O O O O O Hf O O Hf Hf Hf Hf O O O O Hf O O O O Cs O O Pb O O O Pb Pb Pb O O Pb Pb Cs", "tags": "000101011001010100111011011100010111100000010000100101010111101011000101121212111112222212121112122222221121222112121211212212111121221211222111111111111111111", "positions_angstrom": [[7.743, 0.365, 5.66], [9.655, 6.299, 8.279], [7.18, 1.645, 6.536], [9.596, 4.551, 13.107], [1.966, 5.513, 5.863], [2.313, 3.431, 9.701], [10.245, 7.582, 7.494], [1.416, 8.955, 10.163], [0.852, 1.929, 11.3], [6.762, 8.245, 5.466], [7.498, 1.3, 8.114], [10.01, 3.22, 9.482], [8.402, 5.485, 7.629], [1.935, 3.337, 16.104], [0.429, 5.288, 8.201], [3.416, 8.794, 12.403], [3.124, 0.401, 6.887], [3.268, 7.054, 7.625], [3.984, 6.246, 13.562], [5.328, 6.926, 11.148], [8.945, 4.667, 14.598], [9.973, 4.476, 5.909], [9.263, 5.201, 16.115], [6.905, 6.859, 10.946], [5.882, 6.712, 7.453], [9.039, 9.826, 10.965], [7.626, 10.105, 10.119], [10.421, 9.677, 10.132], [1.796, 0.036, 7.757], [5.55, 1.588, 6.336], [4.544, 6.226, 8.211], [1.224, 7.387, 10.255], [3.195, 3.532, 8.303], [9.145, 6.653, 9.749], [10.151, 1.788, 12.422], [0.378, 5.607, 16.14], [9.136, 3.12, 12.452], [1.057, 1.199, 8.651], [6.973, 10.341, 8.662], [4.412, 6.795, 5.327], [4.245, 4.676, 7.829], [9.366, 8.758, 5.475], [4.045, 2.17, 8.412], [4.866, 5.817, 12.226], [7.913, 9.271, 6.055], [8.308, 4.665, 6.231], [7.144, 5.593, 5.428], [2.264, 9.379, 8.802], [0.282, 1.667, 13.878], [2.872, 6.86, 6.047], [5.365, 10.351, 8.304], [4.64, 6.381, 9.782], [7.734, 9.245, 7.704], [9.189, 9.295, 17.15], [6.051, 6.814, 5.842], [9.154, 0.554, 12.0], [7.751, 3.126, 6.205], [8.498, 6.93, 11.195], [4.74, 8.389, 11.486], [4.933, 7.088, 14.532], [2.852, 7.301, 12.915], [1.903, 3.441, 7.291], [8.941, 5.759, 12.205], [0.908, 4.65, 6.768], [0.698, 4.656, 13.078], [1.656, 4.768, 16.816], [0.64, 10.018, 6.786], [0.274, 8.526, 6.295], [4.538, 0.976, 7.454], [0.842, 2.45, 9.713], [1.712, 7.989, 5.657], [8.833, 8.408, 11.744], [3.878, 9.648, 13.674], [1.491, 5.314, 22.692], [7.116, 1.846, 20.316], [9.464, 1.819, 22.485], [3.964, 8.932, 19.369], [1.492, 8.814, 22.695], [7.493, 8.301, 16.95], [1.343, 5.339, 20.23], [8.34, 6.483, 16.444], [4.599, 5.101, 20.327], [9.079, 3.977, 17.15], [2.958, 8.813, 24.092], [5.622, 0.07, 22.99], [6.737, 1.821, 22.693], [4.21, 5.319, 22.508], [5.622, 7.068, 22.991], [3.038, 6.543, 19.986], [4.253, 0.067, 24.465], [0.765, 1.929, 18.813], [7.068, 3.57, 24.509], [2.172, 8.618, 20.396], [1.564, 8.206, 18.555], [4.567, 0.176, 16.656], [6.735, 8.82, 22.696], [6.601, 9.372, 18.495], [2.958, 1.813, 24.092], [8.214, 1.818, 24.073], [9.507, 7.069, 24.44], [7.066, 0.071, 24.508], [9.463, 5.318, 22.485], [2.957, 5.313, 24.09], [4.209, 8.819, 22.509], [8.065, 3.795, 20.195], [6.777, 8.854, 20.417], [1.81, 7.063, 24.509], [1.509, 0.02, 20.843], [1.81, 3.563, 24.508], [4.253, 7.065, 24.466], [0.378, 0.064, 22.973], [5.695, 3.545, 20.932], [9.742, 3.394, 18.97], [0.378, 3.563, 22.97], [8.009, -0.09, 20.724], [1.809, 0.063, 24.513], [2.031, 2.002, 20.372], [8.214, 5.317, 24.073], [8.237, 5.714, 20.732], [0.486, 3.472, 20.851], [9.508, 3.565, 24.441], [3.057, 8.443, 16.413], [9.505, 0.068, 24.441], [4.253, 3.567, 24.467], [1.2, 4.516, 18.353], [4.21, 1.82, 22.51], [3.257, 1.338, 18.941], [0.788, 7.174, 20.966], [3.674, 7.342, 18.029], [9.838, 5.449, 19.662], [1.492, 1.812, 22.695], [4.739, 9.033, 15.43], [0.377, 7.064, 22.971], [8.214, 8.818, 24.073], [4.93, 0.248, 18.617], [6.737, 5.319, 22.694], [6.772, 9.234, 15.434], [8.209, 7.545, 19.945], [7.068, 7.068, 24.507], [5.622, 3.569, 22.991], [9.463, 8.818, 22.485], [6.088, 1.81, 18.684], [5.581, 0.157, 20.789], [2.932, 3.907, 20.427], [8.028, 1.445, 15.725], [4.949, 5.533, 18.473], [3.421, 4.937, 14.218], [2.247, 2.949, 13.774], [5.883, 6.839, 20.904], [2.29, 9.481, 11.466], [8.701, 1.688, 19.003], [2.027, 1.194, 17.011], [9.73, -0.344, 19.273], [5.292, 5.277, 16.225], [5.432, 7.564, 17.001], [2.905, 5.781, 16.852], [1.876, 5.557, 11.188], [0.727, 8.194, 16.395], [7.351, 3.568, 10.085]]}, "run_times": ["melt and quench of 2 cells with the learned potential PET-MAD, 64 runs (159 atoms): 3,173 to 6,071 s each on 4 vCPUs (AMD EPYC).", "r²SCAN relaxation, 127 runs (159 atoms): 117 to 1,198 s each on 16 vCPUs (AMD EPYC, Intel Xeon).", "HSE06 single point, 4 runs (159 atoms): 474 to 796 s each on 16 vCPUs (AMD EPYC, Intel Xeon)."]}